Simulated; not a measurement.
{"formula": "Sr2NCl", "space_group": "R-3m", "property": "dielectric response", "method": {"name": "r²SCAN perturbation theory, at 0 K", "program": "dft", "known_error": "In our tests against measurements, in r²SCAN, electronic permittivities of main-group and closed-shell compounds were typically 4% too high (65 crystals), and static ones under 20 were 4% off (85, mostly measured at room temperature)."}, "notes": ["The indices and the reflectance, at normal incidence, hold well below the gap and above the vibrations, and the polarisability is by Clausius and Mossotti's relation. A single permittivity is a mean over directions, and the single index and the reflectance follow from the mean electronic permittivity. The principal indices are listed lowest first, and the birefringence is their spread.", "Tensors have x along a and y in the plane of a and b, and a Born tensor is that of the atom at its site's listed position, with a row for each direction of the field.", "The listed frequencies are harmonic, at Γ and transverse, with each degenerate set given once. Stability away from Γ wasn't calculated.", "The remaining notes are on the crystal's structure and ground state.", "The gap in r²SCAN is typically 20 to 30% too narrow, by our tests."], "values": {"static_permittivity": 13.7, "electronic_permittivity": 4.29, "ionic_permittivity": 9.38, "refractive_index": 2.07, "principal_refractive_indices": [2.009, 2.103, 2.103], "birefringence": 0.095, "reflectance_below_the_gap": 0.122, "electronic_polarisability_Å3_per_formula_unit": 11.5, "static_permittivity_tensor": [[16.1, 0, 0], [0, 16.1, 0], [0, 0, 8.82]], "electronic_permittivity_tensor": [[4.42, 0, 0], [0, 4.42, 0], [0, 0, 4.03]], "born_charges_e": [{"site": "Sr", "mean": 2.22, "tensor": [[2.34, 0, 0], [0, 2.34, 0], [0, 0, 1.98]]}, {"site": "N", "mean": -2.99, "tensor": [[-3.42, 0, 0], [0, -3.42, 0], [0, 0, -2.14]]}, {"site": "Cl", "mean": -1.45, "tensor": [[-1.26, 0, 0], [0, -1.26, 0], [0, 0, -1.83]]}], "infrared_active_frequencies_cm-1": [114, 166, 255, 393], "permittivity_that_each_adds": [2.85, 1.23, 4.94, 0.37], "other_optical_frequencies_cm-1": [108, 204], "highest_polar_longitudinal_frequency_cm-1": 452}, "structure": {"cell": {"a": 3.889, "c": 21.106}, "sites": [["Sr", "6c", 0, 0, 0.2698], ["N", "3a", 0, 0, 0], ["Cl", "3b", 0, 0, 0.5]], "relaxed_in": "r²SCAN", "starting_structure": "a measured one from the Crystallography Open Database"}, "ground_state": {"method": "r²SCAN", "program": "dft", "energy_above_hull_meV_per_atom": 0, "magnetic_order": "none"}, "notes_on_the_results": {"notes": ["Of the 9.38 that the ions add to the mean permittivity, 4.94 comes from the vibration at 255 cm⁻¹ (kinetic energy 94% N), 2.85 from that at 114 cm⁻¹ (83% Cl and 17% Sr) and 1.23 from that at 166 cm⁻¹ (82% Cl and 18% Sr). The polar vibrations' mean frequency, weighted by what each adds and taken over inverse squares, is 166 cm⁻¹.", "The lowest optical vibration's kinetic energy is 100% Sr, and the highest one's 93% N.", "The structure's symmetry forbids piezoelectricity."]}, "run_times": {"this_property": ["r²SCAN DFPT Γ-point phonons, permittivity and Born charges with their ground state (4 atoms, 196 k-points, further k-points of its own for the field's response): 19 s on 4 vCPUs (AMD EPYC)."]}}